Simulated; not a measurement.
{"formula": "K2CdTe2", "space_group": "Ibam", "property": "refractive index and optical absorption", "method": {"name": "r²SCAN+rVV10 by independent particles, moved to HSE06's gap, without excitons, local fields, phonons or spin–orbit coupling", "program": "dft", "known_error": "In our tests on 54 crystals with direct gaps over 1.2 eV, it missed the refractive index measured below the gap by 3% on average, while Abbe numbers were about a quarter too high, and absorption near the edge was often only half the measured."}, "notes": ["The onsets share the error of HSE06's gap. In our tests on 150 semiconductors to which it gave 1 to 4 eV, HSE06 missed the measured gap by 0.3 eV on average, and was up to about 1 eV too narrow in ionic ones.", "The remaining notes are on the crystal's structure and ground state.", "The gap in r²SCAN+rVV10 is typically 20 to 30% too narrow, by our tests.", "With spin–orbit coupling a gap in r²SCAN+rVV10 is usually too narrow, so it needn't be nearer the real one than the gap without."], "caution": "Some of these results are doubtful; see the notes after them.", "values": {"refractive_index_at_long_wavelengths": 2.22, "electronic_permittivity": 4.94, "refractive_index_at_589_nm": 2.4, "refractive_index_at_589_nm_by_polarisation": {"along a": 2.36, "along b": 2.38, "along c": 2.47}, "birefringence_at_long_wavelengths": 0.091, "birefringence_at_589_nm": 0.112, "abbe_number": null, "onset_of_direct_absorption_at_1_per_μm_eV": 2.79, "onset_above_band_gap_eV": 0.05, "onset_of_direct_absorption_at_10_per_μm_eV": 3.32, "direct_absorption_at_589_nm_per_μm": 0, "efficiency_of_an_ideal_solar_cell_0.5_μm_thick_by_direct_absorption_percent": 7.2}, "structure": {"cell": {"a": 7.417, "b": 14.177, "c": 7.115}, "sites": [["K", "8j", 0.182, 0.3595, 0], ["Cd", "4a", 0, 0, 0.25], ["Te", "8j", 0.2096, 0.1135, 0]], "relaxed_in": "r²SCAN+rVV10", "starting_structure": "a calculated one, made by putting other elements into a structure from the Materials Project or the Crystallography Open Database and relaxing it with the learned potential PET-OMat"}, "ground_state": {"method": "r²SCAN+rVV10", "program": "dft", "energy_above_hull_meV_per_atom": 0, "magnetic_order": "none"}, "notes_on_the_results": {"notes": ["Every transition is moved up by 0.35 eV, which makes the least direct gap 2.74 eV, as in HSE06. That is also its band gap.", "The transition across r²SCAN+rVV10's least direct gap, at Γ, is allowed: its Kane energy 2|p|²/m is 5.14 eV, as a mean over polarisations (7.8 along a, 7.6 along b and 0.00 along c). That is summed over the 2 transitions within about 0.03 eV of the lowest. Another strong transition lies only 0.08 eV higher, and isn't counted.", "The polarisations' onsets lie close together: their spread, from where one reaches 1 per μm to where all do, is 0.07 eV.", "Up to 10 eV, the mean ε₂, smoothed by 0.1 eV, has a peak of 9.5 at 5.2 eV.", "The mean index rises by 0.1810 from 656 to 486 nm, for an Abbe number of 7.8, which doesn't count, since the crystal absorbs at or near those wavelengths.", "Sunlight (AM1.5G) offers 3.6 mA/cm² above the band gap of 2.74 eV, of which a film 500 nm thick on a mirror, with no reflection at its front, absorbs 3.2. With only the radiative loss of a perfect absorber with that gap, a film's efficiency would be 7.2%.", "Spin–orbit coupling, which is left out, narrows the least direct gap by 0.26 eV, and may move the onsets by as much."]}, "run_times": {"this_property": ["HSE06 single point with band energies (10 atoms, 32 k-points, bands at 3 k-points): 26 s on 16 vCPUs (AMD EPYC).", "r²SCAN+rVV10 single point with independent-particle optics (10 atoms, 48 k-points, 134 bands, k·p interpolation between the k-points): 2.0 min on 4 vCPUs (Intel Xeon).", "r²SCAN+rVV10 single point with independent-particle optics (10 atoms, 48 k-points, 1 k-point for the optics, 22 empty bands): 25 s on 4 vCPUs (AMD EPYC).", "Together these used 17 vCPU-minutes."]}}